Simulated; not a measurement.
{"material": "amorphous SiO₂/largely crystalline HfO₂ with an oxide layer of 75% Mg and 25% Ca", "family": "dipole layers between amorphous silica and largely crystalline hafnia", "design": {"dopant": "Mg", "codopant": "Ca", "share": 25}, "added_cations_1e14_per_cm2": {"Ca": 1.81, "Mg": 5.44}, "method": "Learned potentials made this structure. NEP89 quenched the two films, and PET-MAD relaxed them, and then, with every mass set to 25 u, melted the middle of the stack at 5000 K, held it at 3200 K for 4.5 ps, cooled it to 1400 K in 9 ps and then to 100 K, and relaxed it. r²SCAN at 500 eV (PAW, Γ point, dipole correction) then relaxed it for up to 12 steps, towards 0.12 eV/Å. Atoms tagged 0 stayed where the potentials put them, and those tagged 2 moved as one body. The undoped stacks' and crystalline oxides' values were calculated beforehand in the DFT code, with the same PAW files. A threshold shift is the vacuum step of a blank, which is the same stack with a layer of HfO₂, less this stack's.", "check_against_measurements": "This method missed its check: for six elements, differences between mean shifts were 0.32 V off, where 0.25 was allowed and predicting no change gives 0.44. That supports a large change's direction, and not its size. The other quantities are unchecked. No measured shift was compared for Ca.", "limits": "There is no silicon channel, gate metal or fixed charge, and the layer was put at the interface by hand. The potentials have no explicit long-range electrostatics. PET-MAD's energies favour large dipoles more than r²SCAN's do, so it probably exaggerates differences between layers. The slab's free faces can set its gap. The melt's height is fixed by an assumed volume for each oxide, which the added thickness mostly repeats.", "note": "This is one small glass. Its step scatters from glass to glass by 0.6 to 1.2 V, depending on the layer, so only the mean of many is a prediction. A state's shares are as the DFT code divides it among the atoms, and another division would give other shares.", "zero_of_the_shifts": "The blank only adds HfO₂ to HfO₂, which should shift nothing, yet its vacuum step lies 0.26 ± 0.05 V from that of the stack with no layer, for an unknown cause. So the zero of these shifts is unsure by about that much, and those from the blank were mostly more negative than the measured ones.", "threshold_shift_of_all_cells_V": {"mean": -0.391, "standard_error": 0.074, "cells": 128, "mean_from_the_stack_with_no_layer": -0.126}, "r2SCAN": {"vacuum_step_hafnia_less_silica_eV": -0.947, "slab_gap_eV": 3.934, "highest_filled_state_shares": {"O": 0.95, "Si": 0.0, "Hf": 0.04, "Mg": 0.0, "Ca": 0.0}, "lowest_empty_state_shares": {"O": 0.4, "Si": 0.0, "Hf": 0.58, "Mg": 0.01, "Ca": 0.0}, "threshold_shift_V": -0.404, "largest_force_left_eV_per_angstrom": 1.534, "dopants": {"Ca": {"effective_coordination_number": 4.85, "oxygen_bond_angstrom": 2.405, "share_of_its_oxygens_on_Si": 0.67, "share_of_its_oxygens_on_Hf": 0.33}, "Mg": {"effective_coordination_number": 4.35, "oxygen_bond_angstrom": 2.046, "share_of_its_oxygens_on_Si": 0.56, "share_of_its_oxygens_on_Hf": 0.56}}, "Si_O_Si_bridges": 42, "oxygens_on_one_Si": 12, "O_O_bonds": 0}, "structure_from_the_learned_potentials": {"cell_angstrom": [10.5, 10.5, 28.0], "elements": "O O O O Si O O Si O Si O Si O O O O O Si Si O O Si Si Si O Si O O O Si O O O Si Si O O O Si O Si O O Si O Si O O Si O O O O O Si O O O O O O Si O Si Si O O O Si O O Si O O Hf O O O O O Hf O Hf Hf O O O Hf Hf O Hf Hf O O Hf Hf O O O O O O O O O Hf O O Hf Hf O O O O O O O Hf O O O Hf Hf Hf O Hf Hf O O O Hf O O O Hf O O O Hf O Hf O Hf O Mg O O Mg Ca O O Mg Ca Mg Mg O O O O Mg", "tags": "1110101011001110101010100111111101010000011100000000000110011100111100011122121222121121222221111111221212212122121121211121112222122112211121221111111111111111", "positions_angstrom": [[3.237, 5.571, 11.637], [7.788, 8.158, 9.74], [7.51, 0.557, 11.958], [5.884, 2.443, 5.505], [9.043, 0.7, 12.569], [0.564, 1.267, 5.42], [5.78, 9.292, 12.247], [8.22, 1.629, 8.305], [8.822, 5.864, 9.146], [4.117, 5.121, 10.397], [4.979, 0.571, 7.271], [3.121, 4.092, 7.688], [1.437, 7.885, 12.358], [0.728, 9.104, 10.07], [9.769, 5.924, 11.764], [8.508, 2.124, 5.266], [1.495, 10.441, 12.471], [9.2, 8.319, 5.882], [1.43, 7.994, 9.072], [8.0, 7.351, 5.276], [5.65, 1.156, 9.671], [5.835, 0.018, 8.524], [0.724, 9.212, 11.721], [1.862, 1.843, 8.782], [3.276, 1.653, 5.636], [4.454, 7.698, 9.067], [8.554, 2.142, 9.782], [3.241, 4.948, 9.042], [10.424, 4.049, 10.232], [10.01, 5.627, 10.17], [7.53, 9.112, 15.114], [0.785, 6.549, 9.625], [7.012, 6.582, 7.554], [9.596, 5.507, 13.485], [3.934, 6.487, 6.175], [2.977, 8.074, 9.659], [9.583, 1.3, 7.502], [5.411, 6.386, 5.481], [4.66, 1.943, 6.455], [0.157, 7.94, 5.233], [6.974, 6.236, 5.952], [9.016, 0.814, 14.132], [3.142, 1.875, 9.821], [9.981, 2.509, 10.448], [1.915, 0.639, 7.691], [9.534, 1.0, 5.899], [1.792, 3.168, 7.82], [2.84, 7.321, 5.316], [8.152, 7.243, 8.514], [7.395, 0.229, 8.117], [2.162, 9.77, 5.43], [4.149, 7.168, 7.617], [7.429, 4.682, 5.634], [3.195, 5.057, 6.4], [1.643, 8.293, 5.813], [4.864, 1.403, 12.007], [5.028, 6.53, 10.082], [9.048, 9.944, 5.631], [7.467, 2.858, 7.547], [0.632, 4.968, 13.686], [4.902, 3.686, 10.604], [5.97, 0.37, 12.669], [4.41, 3.12, 7.544], [1.981, 0.748, 6.045], [4.608, 2.064, 10.526], [0.619, 1.63, 9.754], [5.342, 9.057, 9.0], [9.826, 1.988, 11.969], [7.337, 3.072, 5.939], [9.196, 7.953, 7.485], [1.437, 8.235, 7.41], [1.864, 10.334, 14.099], [0.099, 0.764, 18.714], [0.464, 3.388, 19.16], [2.219, 0.596, 22.339], [0.467, 6.994, 22.763], [2.705, 4.536, 16.416], [2.222, 9.843, 20.755], [6.886, 2.448, 16.433], [5.72, 9.85, 20.751], [9.218, 0.597, 22.337], [5.72, 7.323, 20.952], [9.329, 2.558, 18.288], [5.719, 0.6, 22.335], [5.864, 5.078, 16.658], [9.292, 7.452, 17.161], [5.719, 2.073, 20.945], [7.79, 0.718, 15.732], [7.47, 8.437, 21.235], [7.47, 4.554, 22.708], [5.719, 5.849, 22.34], [0.471, 3.182, 21.237], [3.97, 4.554, 22.712], [1.03, 5.889, 18.555], [9.319, 8.401, 15.421], [6.03, 1.818, 18.18], [3.843, 8.432, 19.183], [4.34, 3.327, 18.977], [3.815, 6.738, 14.327], [7.196, 3.317, 19.051], [0.469, 4.552, 22.708], [9.22, 7.318, 20.942], [7.417, 6.118, 19.009], [7.472, 6.997, 22.762], [7.418, 8.802, 19.069], [7.47, 3.186, 21.234], [2.219, 7.315, 20.949], [0.3, 8.401, 19.162], [3.968, 8.435, 21.239], [9.381, 6.024, 18.559], [7.47, 9.804, 22.71], [0.468, 9.802, 22.706], [7.921, 0.956, 18.514], [2.219, 2.065, 20.947], [4.465, 0.534, 18.711], [1.985, 9.719, 17.57], [3.967, 6.995, 22.767], [5.803, 5.073, 18.701], [9.22, 2.068, 20.947], [6.11, 0.031, 16.902], [9.361, 10.094, 16.638], [2.11, 7.662, 18.364], [3.969, 3.186, 21.237], [4.09, 6.119, 16.2], [9.05, 4.497, 17.395], [2.396, 0.616, 18.826], [2.219, 5.846, 22.34], [5.719, 4.601, 20.753], [3.969, 1.745, 22.763], [3.971, 9.804, 22.712], [2.382, 4.18, 18.359], [7.468, 1.747, 22.76], [9.217, 9.846, 20.752], [9.734, 2.116, 16.422], [5.538, 9.166, 18.335], [9.22, 4.595, 20.751], [0.469, 1.744, 22.766], [5.099, 8.007, 16.744], [9.237, 9.705, 18.628], [2.185, 2.179, 17.683], [9.219, 5.848, 22.334], [9.454, 7.013, 14.047], [0.47, 8.432, 21.234], [2.222, 4.594, 20.756], [5.427, 9.381, 15.262], [6.104, 0.592, 14.251], [9.6, 9.682, 12.013], [2.196, 7.854, 14.721], [1.041, 3.342, 15.268], [0.744, 9.247, 14.792], [3.282, 9.508, 14.224], [7.62, 4.266, 15.897], [3.982, 7.818, 12.364], [7.614, 9.04, 11.355], [0.638, 0.589, 16.544], [2.335, 7.233, 16.502], [8.491, 4.568, 14.132], [1.652, 1.201, 14.886], [3.86, 5.877, 18.408], [1.463, 5.924, 12.21]]}, "structure_after_r2SCAN": {"cell_angstrom": [10.5, 10.5, 28.0], "elements": "O O O O Si O O Si O Si O Si O O O O O Si Si O O Si Si Si O Si O O O Si O O O Si Si O O O Si O Si O O Si O Si O O Si O O O O O Si O O O O O O Si O Si Si O O O Si O O Si O O Hf O O O O O Hf O Hf Hf O O O Hf Hf O Hf Hf O O Hf Hf O O O O O O O O O Hf O O Hf Hf O O O O O O O Hf O O O Hf Hf Hf O Hf Hf O O O Hf O O O Hf O O O Hf O Hf O Hf O Mg O O Mg Ca O O Mg Ca Mg Mg O O O O Mg", "tags": "1110101011001110101010100111111101010000011100000000000110011100111100011122121222121121222221111111221212212122121121211121112222122112211121221111111111111111", "positions_angstrom": [[3.09, 5.556, 11.607], [7.772, 8.12, 9.776], [7.458, 0.637, 11.804], [5.884, 2.443, 5.505], [8.954, 0.784, 12.453], [0.564, 1.267, 5.42], [5.758, 9.392, 12.314], [8.22, 1.629, 8.305], [8.87, 5.871, 9.098], [4.035, 5.151, 10.405], [4.979, 0.571, 7.271], [3.121, 4.092, 7.688], [1.366, 8.14, 12.318], [0.708, 9.174, 9.94], [9.909, 6.029, 11.637], [8.508, 2.124, 5.266], [1.512, 10.688, 12.176], [9.2, 8.319, 5.882], [1.445, 8.032, 9.034], [8.0, 7.351, 5.276], [5.662, 1.217, 9.612], [5.835, 0.018, 8.524], [0.693, 9.424, 11.558], [1.862, 1.843, 8.782], [3.276, 1.653, 5.636], [4.444, 7.713, 9.063], [8.584, 2.189, 9.753], [3.221, 4.974, 9.017], [10.478, 4.082, 10.166], [10.114, 5.664, 10.068], [7.098, 9.461, 15.157], [0.839, 6.585, 9.488], [7.012, 6.582, 7.554], [9.299, 6.15, 13.3], [3.934, 6.487, 6.175], [2.982, 8.154, 9.654], [9.583, 1.3, 7.502], [5.411, 6.386, 5.481], [4.66, 1.943, 6.455], [0.157, 7.94, 5.233], [6.974, 6.236, 5.952], [8.879, 0.653, 14.034], [3.147, 1.901, 9.769], [9.998, 2.572, 10.432], [1.915, 0.639, 7.691], [9.534, 1.0, 5.899], [1.792, 3.168, 7.82], [2.84, 7.321, 5.316], [8.152, 7.243, 8.514], [7.395, 0.229, 8.117], [2.162, 9.77, 5.43], [4.149, 7.168, 7.617], [7.429, 4.682, 5.634], [3.195, 5.057, 6.4], [1.643, 8.293, 5.813], [4.767, 1.429, 11.896], [4.958, 6.56, 10.118], [9.048, 9.944, 5.631], [7.467, 2.858, 7.547], [0.275, 5.843, 14.028], [4.872, 3.742, 10.578], [5.961, 0.507, 12.535], [4.41, 3.12, 7.544], [1.981, 0.748, 6.045], [4.604, 2.125, 10.444], [0.629, 1.646, 9.779], [5.341, 9.066, 9.01], [9.75, 2.116, 11.972], [7.337, 3.072, 5.939], [9.196, 7.953, 7.485], [1.437, 8.235, 7.41], [1.809, 10.767, 13.814], [-0.218, 1.392, 18.531], [0.081, 4.074, 18.837], [1.881, 1.223, 22.037], [0.128, 7.622, 22.461], [2.435, 5.138, 16.185], [1.884, 10.47, 20.452], [6.548, 2.969, 16.07], [5.382, 10.477, 20.449], [8.88, 1.224, 22.035], [5.381, 7.95, 20.65], [9.058, 3.051, 17.916], [5.381, 1.227, 22.033], [5.558, 5.604, 16.373], [9.158, 7.53, 16.454], [5.381, 2.7, 20.643], [7.493, 1.146, 15.613], [7.132, 9.064, 20.933], [7.132, 5.182, 22.406], [5.381, 6.476, 22.038], [0.132, 3.809, 20.935], [3.632, 5.181, 22.409], [0.776, 6.507, 18.236], [8.928, 8.879, 15.025], [5.595, 2.473, 17.814], [3.495, 9.057, 18.892], [4.058, 3.905, 18.641], [3.376, 7.017, 14.033], [6.862, 3.862, 18.737], [0.131, 5.179, 22.406], [8.882, 7.945, 20.64], [7.209, 6.676, 18.606], [7.134, 7.624, 22.46], [7.102, 9.401, 18.76], [7.132, 3.814, 20.932], [1.881, 7.942, 20.646], [-0.082, 8.987, 18.814], [3.63, 9.062, 20.936], [9.168, 6.405, 18.087], [7.131, 10.432, 22.408], [0.13, 10.429, 22.403], [7.608, 1.513, 17.998], [1.881, 2.692, 20.645], [4.07, 1.162, 18.419], [1.624, 10.354, 17.25], [3.629, 7.622, 22.465], [5.557, 5.681, 18.404], [8.882, 2.696, 20.645], [5.684, 0.634, 16.647], [9.111, 10.382, 16.438], [1.775, 8.316, 18.06], [3.63, 3.813, 20.934], [3.798, 6.681, 15.963], [8.767, 4.866, 16.966], [1.982, 1.281, 18.492], [1.881, 6.473, 22.038], [5.38, 5.228, 20.451], [3.63, 2.372, 22.461], [3.632, 10.431, 22.41], [2.092, 4.834, 18.112], [7.13, 2.374, 22.458], [8.879, 10.473, 20.45], [9.434, 2.414, 16.064], [5.198, 9.772, 18.074], [8.882, 5.222, 20.448], [0.131, 2.371, 22.464], [4.782, 8.547, 16.533], [8.915, 10.365, 18.424], [1.823, 2.863, 17.365], [8.881, 6.475, 22.032], [8.769, 7.786, 13.234], [0.132, 9.059, 20.932], [1.883, 5.221, 20.453], [5.044, 9.906, 15.049], [6.041, 0.999, 14.058], [9.588, 9.855, 11.822], [1.854, 8.246, 14.417], [0.849, 3.79, 15.218], [0.598, 9.792, 14.55], [3.192, 9.913, 14.063], [7.262, 4.782, 15.552], [3.89, 8.094, 12.187], [7.661, 8.81, 11.554], [0.305, 0.788, 15.906], [2.108, 7.851, 16.242], [8.142, 5.216, 13.852], [1.547, 1.687, 14.501], [3.598, 6.456, 18.157], [1.521, 6.147, 12.51]]}, "run_times": ["melt and quench of 2 cells with the learned potential PET-MAD, 64 runs (160 atoms): 2,763 to 6,867 s each on 4 vCPUs (AMD EPYC).", "r²SCAN relaxation, 128 runs (160 atoms): 96 to 1,149 s each on 16 vCPUs (AMD EPYC, Intel Xeon).", "HSE06 single point, 4 runs (160 atoms): 396 to 776 s each on 16 vCPUs (AMD EPYC, Intel Xeon)."]}